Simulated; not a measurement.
{"material": "amorphous TiO₂", "defect": "interstitial Cu", "method": "These results are calculated by density functional theory, in the hybrid HSE06 unless a key names another functional. The film is modelled by 6 periodic cells, with no surface, which were chosen from 8 for a low energy and a wide gap. First the learned potential PET-MAD-S 1.6 quenched them from the melt at about 50 K/ps, with springs to keep hot anions from pairing. r²SCAN then aged each by keeping whichever of over 100 local disturbances lowered it, and r²SCAN+rVV10 relaxed it to zero stress. Plain r²SCAN then relaxed its atoms once more. Each site is a random hollow of a cell. The film only relaxes about the defect, and isn't melted or annealed with it, so an impurity that was there during growth may be bonded otherwise. The search can move the defect by a bond or more, and to another place at each charge. Our plane-wave PAW DFT code relaxed each charge at fixed volume and spin, first in r²SCAN (500 eV) from distorted starts and from the neighbouring charges' structures, and then in HSE06 (450 eV) from the best of those, at Γ. Spin–orbit coupling and zero-point motion are left out. Charged cells have Kumagai and Oba's correction, and vertical levels that of Gake et al., both in our own code, with the film's dielectric constants from perturbation theory in r²SCAN, at Γ in one to three of its cells.", "known_error": "In our tests, mostly on vacancies, H and main-group guests in oxides and nitrides, a site's thermodynamic level in HSE06 moved by 0.05 eV in VASP at the same structures (root mean square), by 0.2 in a cell four times as large, and by 0.2 with 60% more starts, which moved a mean of six sites by 0.1. Most hardly moved, and a few by 1 eV or more. Those starts moved HSE06's vertical levels by 0.4 eV, and formation energies in both HSE06 and r²SCAN by 0.2, apart from two sites in Si₃N₄. Where we compared them, HSE06's gaps of such cells lay from about 1.5 eV under measured ones (SiO₂ and AlN) to about 1 over (Nb₂O₅), so whether a level near an edge is in a real film's gap isn't settled.", "check_against_measurements": "In HSE06, eleven vertical levels in amorphous oxides were 0.9 eV from measured absorption, photoemission and detrapping energies (root mean square), which misses our bar of 0.6, though an absorption also has the attraction that these leave out. The error in a change was 1.2 eV, against 2.1 for predicting none. HSE06's thermodynamic levels in two silicate glasses failed against redox potentials in melts: under 80% of pairs were in order, and changes were worse than predicting none. A melt compensates each charge and these cells don't, and the errors follow the defect's charge, by about 1 eV for each unit.", "definitions": "A level is the Fermi level at which two relaxed charges are equal in energy, whatever barrier lies between them. A vertical level keeps the atoms of its first charge, and has no attraction between electron and hole. Each method's edges are its own highest filled and lowest empty levels of the same cell with nothing added. They can be tail states, and they and the film's own traps can lie on the miscoordinated atoms that a fast quench leaves. U is the level at which a charge gains an electron less that at which it loses one. It is given only at sites where every carrier is on or beside the defect, and the spin on the Cu changes in both steps with no bond between anions made or broken, so its mean needn't be the difference of the mean levels. A carrier counts as spread if under about half of it lies in a sphere of 15 atoms' volume. So small a cell can't hold a shallow, hydrogen-like state. A state with no unpaired electron is spin-restricted. Each method has its own state of each charge, which is the lowest that it found, except that one with a spread carrier has to be 0.7 eV lower to count, and one with a carrier trapped elsewhere 0.5 eV. Charges that weren't tried can be lower, as the film itself can trap further carriers. A bond is any contact within 0.45 Å of the covalent radii's sum that no third atom bridges at over 80°. Formation energies have the Fermi level at the method's own valence edge, and exchange atoms with fcc Cu. They leave out what the glass itself gained, where undoing the defect shows a gain. If the Cu held all the change, its formal valence would be the charge. An atom's spin or share is that in its Voronoi cell.", "charges_tried": ["+3", "+2", "+1", "0", "−1"], "site": "5 of 6", "place_angstrom": [2.41, 9.72, 8.92], "the_host_cells_atoms_by_number_of_bonds_in_r2scan": {"O": {"2": 16, "3": 49, "4": 7}, "Ti": {"5": 12, "6": 21, "7": 3}}, "structure_before_relaxing_made_from_the_r2scan_host": {"lattice_angstrom": [[10.598, 0.088, -0.123], [0.089, 10.547, -0.091], [-0.128, -0.089, 11.126]], "positions_angstrom": {"O1": [3.13, 9.48, 5.54], "O2": [3.75, 8.34, 9.42], "O3": [0.63, 1.91, 8.08], "O4": [7.34, 2.26, 3.4], "O5": [7.53, 2.37, 9.15], "O6": [6.27, 10.16, 5.37], "O7": [8.81, 9.53, 0.02], "O8": [8.12, 7.13, 4.63], "O9": [8.92, 0.26, 5.01], "O10": [9.63, 1.46, 10.42], "O11": [5.44, 4.07, 9.72], "O12": [1.95, 5.38, 2.14], "O13": [6.67, 7.08, 6.96], "O14": [5.39, 8.2, 3.67], "O15": [3.64, 4.04, 0.66], "O16": [0.79, 0.66, 3.8], "O17": [9.02, 5.43, 6.49], "O18": [6.1, 1.52, 6.97], "O19": [10.34, 7.64, 5.94], "O20": [7.91, 5.31, 10.35], "O21": [2.17, 3.1, 3.22], "O22": [5.11, 6.12, 11.08], "O23": [2.23, 6.89, 5.01], "O24": [5.13, 3.42, 3.04], "O25": [3.52, 4.98, 4.67], "O26": [7.21, 5.79, 2.03], "O27": [8.35, 9.03, 6.47], "O28": [0.64, 10.0, 6.58], "O29": [6.01, 10.56, 2.42], "O30": [3.5, 0.93, 7.66], "O31": [9.66, 4.08, 8.82], "O32": [0.9, 4.98, 6.38], "O33": [2.56, 6.31, 10.87], "O34": [4.18, 6.16, 2.51], "O35": [1.37, 2.35, 0.89], "O36": [4.38, 1.67, 1.07], "O37": [5.25, 1.43, 9.38], "O38": [9.12, 7.21, 8.45], "O39": [0.69, 5.95, 9.11], "O40": [3.6, 5.98, 8.48], "O41": [7.16, 1.04, 0.64], "O42": [3.0, 0.09, 2.86], "O43": [9.89, 7.13, 0.0], "O44": [0.43, 8.78, 4.14], "O45": [6.05, 5.76, 4.3], "O46": [0.76, 10.27, 1.14], "O47": [2.78, 3.23, 9.5], "O48": [1.81, 7.35, 7.38], "O49": [5.58, 9.85, 10.35], "O50": [8.08, 4.43, 4.51], "O51": [7.53, 10.13, 8.44], "O52": [6.28, 7.63, 9.26], "O53": [3.29, 3.84, 7.0], "O54": [4.33, 6.8, 6.23], "O55": [10.52, 4.6, 0.42], "O56": [8.95, 1.49, 7.19], "O57": [2.75, 0.55, 10.2], "O58": [6.61, 8.27, 1.22], "O59": [4.0, 8.55, 0.94], "O60": [9.91, 2.73, 2.27], "O61": [2.97, 8.24, 3.13], "O62": [1.12, 8.0, 1.58], "O63": [0.93, 8.61, 9.83], "O64": [8.27, 8.79, 3.0], "O65": [1.73, 1.91, 5.9], "O66": [6.5, 4.29, 7.0], "O67": [9.08, 0.44, 2.24], "O68": [4.9, 9.3, 7.54], "O69": [9.97, 2.68, 5.0], "O70": [6.81, 3.5, 1.24], "O71": [4.1, 1.34, 4.84], "O72": [-0.13, 4.94, 3.57], "Ti73": [7.53, 0.26, 6.55], "Ti74": [-0.62, 4.42, 5.19], "Ti75": [2.81, 5.58, 6.51], "Ti76": [0.62, 4.04, 2.14], "Ti77": [2.39, 1.54, 4.17], "Ti78": [2.83, 2.16, 11.14], "Ti79": [10.36, 1.41, 0.96], "Ti80": [6.63, 4.93, 0.08], "Ti81": [4.56, 0.14, 6.1], "Ti82": [7.0, 7.32, 3.13], "Ti83": [5.91, 1.85, 1.92], "Ti84": [4.88, 7.5, 7.9], "Ti85": [9.0, 1.65, 3.63], "Ti86": [9.2, 8.66, 4.8], "Ti87": [9.77, 5.48, 10.18], "Ti88": [9.52, 2.36, 8.8], "Ti89": [4.16, 10.36, 9.14], "Ti90": [2.43, 2.4, 7.66], "Ti91": [1.58, 8.54, 5.8], "Ti92": [3.72, 4.79, 10.17], "Ti93": [6.8, 0.66, 9.95], "Ti94": [6.84, 4.29, 3.14], "Ti95": [7.78, 9.87, 1.47], "Ti96": [1.46, 9.57, 2.8], "Ti97": [2.67, 6.98, 1.54], "Ti98": [10.57, 8.75, 0.02], "Ti99": [10.46, 6.39, 7.28], "Ti100": [7.19, 5.58, 5.88], "Ti101": [4.5, 9.42, 2.48], "Ti102": [0.01, 1.09, 6.36], "Ti103": [2.07, 7.3, 9.3], "Ti104": [7.72, 8.19, 8.07], "Ti105": [3.97, 6.92, 4.31], "Ti106": [6.11, 2.94, 8.19], "Ti107": [3.55, 4.41, 2.94], "Ti108": [5.35, 7.99, 10.91], "Cu109": [2.41, 9.72, 8.92]}}, "gap_in_hse06_ev": 4.22, "gap_in_r2scan_ev": 2.98, "levels": [{"charges": "+3/+2", "above_valence_edge_in_hse06_ev": 1.1, "below_conduction_edge_in_hse06_ev": 3.12, "above_valence_edge_in_r2scan_ev": 0.06, "notes_on_hse06": ["Here a carrier lies mainly on the film's atoms beyond the defect's first neighbours at charge +3, in a trap that the film has anyway or that the defect made."]}, {"charges": "+2/+1", "above_valence_edge_in_hse06_ev": 2.51, "below_conduction_edge_in_hse06_ev": 1.7, "above_valence_edge_in_r2scan_ev": 1.7}, {"charges": "+1/0", "above_valence_edge_in_hse06_ev": 3.59, "below_conduction_edge_in_hse06_ev": 0.63, "above_valence_edge_in_r2scan_ev": 2.87, "notes_on_hse06": ["Here a carrier lies mainly on the film's atoms beyond the defect's first neighbours at charge 0, in a trap that the film has anyway or that the defect made."]}, {"charges": "0/−1", "above_valence_edge_in_hse06_ev": 3.72, "below_conduction_edge_in_hse06_ev": 0.49, "notes_on_hse06": ["Here a carrier lies mainly on the film's atoms beyond the defect's first neighbours at charge 0 and −1, in a trap that the film has anyway or that the defect made."]}], "vertical_levels": [{"from_charge": "+2", "to_charge": "+1", "above_valence_edge_in_hse06_ev": 3.42, "below_conduction_edge_in_hse06_ev": 0.8}, {"from_charge": "+1", "to_charge": "+2", "above_valence_edge_in_hse06_ev": 1.47, "below_conduction_edge_in_hse06_ev": 2.74}], "states_in_hse06": [{"charge": "+3", "unpaired_electrons": 2, "carriers": "some trapped elsewhere in the film", "lowest_of_the_charges_tried_at_fermi_levels": "below 1.10 eV", "formation_energy_in_r2scan_ev": -3.49, "correction_included_in_hse06_ev": 0.99, "bonds_of_the_added_Cu": "O at 1.94, O at 1.96, O at 2.01, O at 2.05 Å", "atoms_with_most_spin": [{"atom": "O6", "spin": 0.9, "from_the_added_atom_angstrom": 6.1, "bonds": "Ti at 2.00, Ti at 2.04 Å"}, {"atom": "Cu109", "spin": 0.75}], "other_minima": [{"uncorrected_energy_over_this_in_hse06_ev": 0.9, "unpaired_electrons": 0, "carriers": "on or beside the defect"}], "unpaired_electrons_tried_in_either_method": [0, 2], "starts": {"HSE06": 3, "r²SCAN": 17}, "largest_force_ev_per_angstrom": 0.018, "relaxed_positions_of_atoms_that_moved_over_0.15_angstrom": {"O3": [0.81, 1.7, 8.25], "O6": [6.27, 10.34, 5.3], "O10": [9.75, 1.33, 10.4], "O16": [0.85, 0.58, 4.12], "O18": [6.4, 1.64, 6.93], "O27": [8.1, 9.04, 6.33], "O28": [0.77, 9.98, 6.85], "O31": [9.85, 4.01, 8.89], "O43": [10.02, 7.15, -0.1], "O56": [9.16, 1.43, 7.2], "O57": [2.7, 0.5, 10.02], "O63": [0.99, 8.75, 9.73], "Ti73": [7.67, 0.37, 6.66], "Ti81": [4.32, -0.05, 6.11], "Ti91": [1.44, 8.39, 5.79], "Ti102": [0.11, 0.99, 6.19], "Cu109": [1.24, 10.43, 8.8]}}, {"charge": "+2", "unpaired_electrons": 1, "carriers": "on or beside the defect", "lowest_of_the_charges_tried_at_fermi_levels": "above 1.10 eV and below 2.51 eV", "formation_energy_in_r2scan_ev": -3.43, "correction_included_in_hse06_ev": 0.62, "bonds_of_the_added_Cu": "O at 1.94, O at 1.95, O at 2.00, O at 2.06 Å", "atoms_with_most_spin": [{"atom": "Cu109", "spin": 0.74}], "unpaired_electrons_tried_in_either_method": [1], "starts": {"HSE06": 3, "r²SCAN": 10}, "largest_force_ev_per_angstrom": 0.029, "relaxed_positions_of_atoms_that_moved_over_0.15_angstrom": {"O3": [0.8, 1.68, 8.24], "O10": [9.76, 1.31, 10.38], "O16": [0.82, 0.6, 4.05], "O18": [6.42, 1.73, 6.95], "O28": [0.76, 9.97, 6.83], "O31": [9.84, 4.0, 8.86], "O43": [10.04, 7.14, -0.12], "O56": [9.13, 1.43, 7.2], "O57": [2.67, 0.49, 10.01], "O63": [0.99, 8.74, 9.73], "Ti81": [4.42, 0.0, 6.06], "Ti102": [0.05, 1.0, 6.24], "Cu109": [1.23, 10.42, 8.79]}}, {"charge": "+1", "unpaired_electrons": 0, "carriers": "on or beside the defect", "lowest_of_the_charges_tried_at_fermi_levels": "above 2.51 eV and below 3.59 eV", "formation_energy_in_r2scan_ev": -1.73, "correction_included_in_hse06_ev": 0.26, "bonds_of_the_added_Cu": "O at 1.96, O at 2.08, O at 2.18, O at 2.36 Å", "unpaired_electrons_tried_in_either_method": [0, 2], "starts": {"HSE06": 3, "r²SCAN": 10}, "largest_force_ev_per_angstrom": 0.043, "relaxed_positions_of_atoms_that_moved_over_0.15_angstrom": {"O3": [0.73, 1.74, 8.18], "O18": [6.38, 1.73, 6.94], "Ti81": [4.4, -0.02, 6.06], "Cu109": [1.11, 10.39, 8.91]}}, {"charge": "0", "unpaired_electrons": 1, "carriers": "some trapped elsewhere in the film", "lowest_of_the_charges_tried_at_fermi_levels": "above 3.59 eV and below 3.72 eV", "formation_energy_in_r2scan_ev": 1.14, "bonds_of_the_added_Cu": "O at 1.96, O at 2.09, O at 2.17, O at 2.40 Å", "atoms_with_most_spin": [{"atom": "Ti75", "spin": 0.81, "from_the_added_atom_angstrom": 5.7, "bonds": "O at 1.96, O at 2.04, O at 2.06, O at 2.12, O at 2.13, O at 2.24, O at 2.25 Å"}], "unpaired_electrons_tried_in_either_method": [1], "starts": {"HSE06": 5, "r²SCAN": 13}, "largest_force_ev_per_angstrom": 0.014, "relaxed_positions_of_atoms_that_moved_over_0.15_angstrom": {"O3": [0.7, 1.76, 8.18], "O18": [6.35, 1.71, 6.94], "Ti81": [4.39, 0.0, 6.07], "Cu109": [1.1, 10.42, 8.93]}}, {"charge": "−1", "unpaired_electrons": 2, "carriers": "some trapped elsewhere in the film", "lowest_of_the_charges_tried_at_fermi_levels": "above 3.72 eV", "correction_included_in_hse06_ev": -0.18, "bonds_of_the_added_Cu": "O at 1.84, O at 1.85 Å", "atoms_with_most_spin": [{"atom": "Ti108", "spin": 0.84, "from_the_added_atom_angstrom": 5.4, "bonds": "O at 1.94, O at 1.97, O at 2.00, O at 2.00, O at 2.02, O at 2.24 Å"}, {"atom": "Ti75", "spin": 0.8, "from_the_added_atom_angstrom": 5.0, "bonds": "O at 1.95, O at 2.03, O at 2.07, O at 2.11, O at 2.14, O at 2.22, O at 2.28 Å"}], "other_minima": [{"uncorrected_energy_over_this_in_hse06_ev": 0.49, "unpaired_electrons": 0}], "unpaired_electrons_tried_in_either_method": [0, 2], "starts": {"HSE06": 5, "r²SCAN": 16}, "largest_force_ev_per_angstrom": 0.034, "relaxed_positions_of_atoms_that_moved_over_0.15_angstrom": {"O18": [6.37, 1.72, 6.91], "O37": [5.28, 1.45, 9.23], "O58": [6.48, 8.35, 1.41], "Ti81": [4.38, -0.01, 6.07], "Ti91": [1.5, 8.39, 5.72], "Cu109": [0.71, 9.66, 8.41]}}]}